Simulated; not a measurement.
{"molecule": "PH2Br", "what": "The cross section and rate for the ionisation of bromophosphine by electrons, with its polarisability, in the gas", "formula": "H2BrP", "about": "Each species is calculated as one molecule in vacuum, in its lowest form found. Molecules are chosen to fill series, and some have never been made.", "series": ["The ions of MH2Br, in the gas", "The ions of PBrX2, in the gas", "The ions of PH2X, in the gas", "The ions of PHₙBr, in the gas", "The ions of PH₃₋ₙBrₙ, in the gas"], "method": {"structure": "The lowest form found of the neutral, a singlet, from starts that the learned potential OrbMol-v2 proposed. It was relaxed in ωB97X-D3(BJ), in PySCF.", "cross_section": "The binary-encounter-Bethe (BEB) model of Kim and Rudd (Phys. Rev. A 50, 3954), a formula with no fitted constant, on the binding and kinetic energies of Hartree–Fock orbitals from PySCF 2.15.1. Those are in def2-TZVP. The level with the largest share (95%) of the orbital that ωB97X-D3(BJ)'s ion lacks is moved to ωB97M-V's vertical ionisation energy, as is any that lies above that, and the others keep Hartree–Fock's energies, which are often too deep. The rates depend strongly on those levels, so they're rougher than the peak. It's the total over all the ions that a collision gives, but leaves out excitation followed by autoionisation. Orbitals of like energies are listed together. Atoms beyond Ne have that basis uncontracted, and SBKJC core potentials, after Huo and Kim (Chem. Phys. Lett. 319, 576). Ionisation from those cores is left out.", "on_G₀W₀'s_levels": "The same sum, on ωB97X-D3(BJ)'s orbitals in that basis, with their binding energies from PySCF's G₀W₀ (density-fitted, by analytic continuation), and with no level moved. Each estimates a band of the photoelectron spectrum, without spin–orbit coupling, though beyond about 20 eV a real band often breaks up into satellites. Levels that DFT puts deeper than 40 eV only keep DFT's energies, and are marked so. A level's make-up is Löwdin's, in the free atoms' orbitals.", "dipole_and_polarisability": "ωB97M-V without its VV10 term, in PySCF, with all electrons in x2c-TZVPPall and diffuse functions. The polarisability is the electronic part alone, from the dipole in small static fields."}, "checks_against_measurements": ["On 13 measured peak cross sections of main-group molecules (etchants, CO2 and halides of Si, Ga, Ge and Sn), BEB on Hartree–Fock's levels is off by a mean of 1.54 Å² (20.6%), and it misses the limits that were set beforehand (20% in values, 50% in their differences, and 85% of those with the right sign). Its mean signed error is -9.8%, and its largest is 3.71 Å². Its differences between related molecules are 38% off, and 10 of the 11 that are clearly not zero have the right sign. On those 13, BEB on G₀W₀'s levels is off by 22.7%, and misses the limits too. On 7 more (alcohols, oxides of nitrogen and C2H2), which are too few to judge, the two are off by 12.5% and 20.6%, or 16.1% and 19.5% with a rough value for SiMe4.", "The rates, and the cross sections away from the peak, aren't checked.", "On 240 measured photoelectron bands up to 20 eV, of 50 small closed-shell molecules with no metal (matched in order), G₀W₀ is off by a mean of 0.24 eV (1.6%) and at most 1.0 eV, which passes the limit of 3% that was set beforehand. On 58 measured first bands of closed shells, many with heavy atoms, G₀W₀ is off by a mean of 0.15 eV (1.3%) and at most 0.5 eV, which passes the limit of 3% that was set beforehand. Radicals' aren't checked.", "On 16 measured polarisabilities (of hydrides, halides, three metallocenes and OsO4), ωB97M-V is off by a mean of 0.31 Å³ (3.6%), which passes the limit of 6% that was set beforehand, as do its trends. Its mean signed error is -2.2%, and its largest is 0.93 Å³. Its differences between related molecules are 11% off, and 23 of the 23 that are clearly not zero have the right sign."], "vertical_ionisation_energy_eV": {"ωB97M-V": 9.95, "PBE0-D3(BJ)": 9.82, "r²SCAN-D4": 9.74, "B2GP-PLYP-D3(BJ)": 9.88, "CCSD(T)": 10.0}, "Hartree–Fock_orbitals_[binding_eV,kinetic_eV,electrons]": [[10.2, 17.7, 2, "moved to the ionisation energy"], [11.3, 18.7, 2], [12.4, 16.2, 2], [14.2, 17.0, 2], [15.2, 16.2, 2], [22.8, 12.0, 2], [28.6, 11.9, 2]], "BEB_cross_section_Å²": {"10 eV": 0.00804, "12 eV": 0.467, "15 eV": 1.71, "20 eV": 3.91, "30 eV": 6.51, "50 eV": 8.23, "70 eV": 8.3, "100 eV": 7.72, "200 eV": 5.72, "500 eV": 3.18, "1000 eV": 1.88}, "its_peak": {"eV": 61, "Å²": 8.36}, "BEB_rate_coefficient_for_Maxwellian_electrons_m³_per_s": {"kT = 2 eV": {"value": 2.7e-16, "with_the_methods'_highest_and_lowest_ionisation_energies": [2.7e-16, 2.9e-16]}, "kT = 3 eV": {"value": 2.2e-15, "with_the_methods'_highest_and_lowest_ionisation_energies": [2.2e-15, 2.3e-15]}, "kT = 5 eV": {"value": 1.4e-14, "with_the_methods'_highest_and_lowest_ionisation_energies": [1.4e-14, 1.4e-14]}, "kT = 10 eV": {"value": 6.7e-14, "with_the_methods'_highest_and_lowest_ionisation_energies": [6.6e-14, 6.8e-14]}}, "on_G₀W₀'s_levels": {"G₀W₀_levels_[binding_eV,kinetic_eV,electrons,make-up]": [[10.0, 18.2, 2, "50% Br 4p, 35% P 3p"], [10.9, 18.9, 2, "90% Br 4p"], [12.0, 16.0, 2, "60% Br 4p, 32% P 3p"], [13.6, 17.3, 2, "48% Br 4p, 32% P 3p"], [14.5, 16.1, 2, "44% P 3p, 44% H 1s"], [20.5, 12.1, 2, "48% P 3s, 27% H 1s"], [24.9, 12.1, 2, "77% Br 4s"]], "BEB_cross_section_Å²": {"12 eV": 0.517, "15 eV": 1.93, "20 eV": 4.24, "30 eV": 7.08, "50 eV": 8.84, "70 eV": 8.87, "100 eV": 8.21, "200 eV": 6.05, "500 eV": 3.35, "1000 eV": 1.98}, "its_peak": {"eV": 60, "Å²": 8.95}, "BEB_rate_coefficient_for_Maxwellian_electrons_m³_per_s": {"kT = 2 eV": 3e-16, "kT = 3 eV": 2.4e-15, "kT = 5 eV": 1.5e-14, "kT = 10 eV": 7.2e-14}, "agreement": "Its first level, at 10.01 eV, is within 1% of ωB97M-V's vertical ionisation energy without its spin–orbit shift. Its peak is 7% above that on Hartree–Fock's levels, and its rate at kT = 3 eV is 10% above theirs."}, "in_ωB97M-V": {"dipole_moment_D": 1.42, "mean_polarisability_Å³": 7.5}, "atoms_in_ωB97X-D3(BJ)_Å": "P 0.000 0.000 0.000; H 1.211 -0.628 -0.374; H 0.640 1.236 0.255; Br -0.006 -0.713 2.106", "run_times": ["ωB97X-D3(BJ) relaxations of a neutral species, with its vibrations, and its single points in four functionals and with spin–orbit coupling, and its ions at that structure, its Hartree–Fock orbitals and its dipole in small fields, in PySCF (4 atoms): 87 s on 4 vCPUs (AMD EPYC).", "ωB97X-D3(BJ) single points of a neutral and its cation, with the neutral's Hartree–Fock orbitals and G0W0 levels, in PySCF (4 atoms): 19 s on 4 vCPUs (AMD EPYC)."]}